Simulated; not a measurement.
{"formula": "Cu5PS4Cl2", "space_group": "Amm2", "property": "relaxed structure and formation energy", "method": {"name": "r²SCAN", "program": "dft", "known_error": "On compounds other than oxides and halides in our tests, it missed measured formation enthalpies by 0.06 eV per atom and volumes by 1.6% on average. Its competing phases and elements may have used any of our builds. Put on one zero, their energies agreed within 0.13 meV per atom in nine of ten, but about one magnetic run in fifty ended in another state."}, "notes": ["A learned potential took the relaxation's first steps, and DFT finished it. No distortion of lower symmetry was looked for, except any that an order of spins or orbitals brings, so the crystal may be unstable against one.", "The hull is built from a list of measured and predicted phases of these elements, in the same method. Most of those were relaxed by a learned potential and then loosely by DFT, which in a few left the potential's cell as it was.", "In our tests the cohesive energies of 22 transition metals missed by 0.4 eV per atom on average, and a compound carries its elements' errors in proportion.", "A label such as Cu1 counts that element's sites, in the structure's order.", "Our list of phases has no other structure of this formula, so none was compared.", "r²SCAN binds monovalent Cu in halides too weakly against divalent Cu and the metal, by 0.3 to 0.5 eV for each Cu atom in our tests against measurement. So it makes the real CuCl, CuBr and CuI unstable, and halides with less Cu too stable.", "r²SCAN puts Cu's and Ag's filled d levels too high, so such a compound's gap is typically 0.6 to 1.1 eV too narrow, and can close."], "values": {"formation_energy_eV_per_atom": -0.404, "energy_above_hull_meV_per_atom": 46, "cohesive_energy_eV_per_atom": 3.51, "band_gap_eV": 1.6, "gap_is_direct": false, "least_direct_gap_eV": 1.66, "density_g_per_cm3": 4.44, "volume_Å3_per_atom": 17.07, "magnetic_order": "none", "dimensions_of_bonding": 3, "is_polar": true, "nearest_neighbours_Å": {"P–S": 2.07, "Cu–S": 2.26, "Cu–Cl": 2.39}, "neighbours": {"Cu1": "2 S at 2.26 Å and 2 Cl at 2.39 Å [CuS₂Cl₂ tetrahedron, angles 92 to 117°]", "Cu2": "3 S (1 at 2.26, 1 at 2.37 and 1 at 2.41 Å), 2 Cl at 2.39 and 3.19 Å and 1 Cu at 2.73 Å", "P": "4 S (2 at 2.07 and 2 at 2.10 Å)", "S1": "1 P at 2.07 Å and 3 Cu at 2.26 Å", "S2": "1 P at 2.10 Å and 4 Cu (2 at 2.37 and 2 at 2.41 Å)", "Cl": "5 Cu (3 at 2.39 and 2 at 3.19 Å)"}, "shortest_distances_of_other_pairs_Å": {"Cu–P": 3.4}, "lowest_mixture_of_other_formulas": [{"formula": "Cu3PS4", "space_group": "Pmn2_1", "share_of_atoms": 0.6, "formation_energy_eV_per_atom": -0.372, "structure_is_from": "the Materials Project"}, {"formula": "Cu3Cl4", "space_group": "I-42m", "share_of_atoms": 0.292, "formation_energy_eV_per_atom": -0.693, "structure_is_from": "OQMD"}, {"formula": "Cu3S2", "space_group": "P-42_1m", "share_of_atoms": 0.083, "formation_energy_eV_per_atom": -0.267, "structure_is_by_analogy": true}, {"formula": "Cu2P", "space_group": "Fm-3m", "share_of_atoms": 0.025, "formation_energy_eV_per_atom": -0.123, "structure_is_from": "Alexandria"}], "energy_above_that_mixture_meV_per_atom": 46}, "structure": {"cell": {"a": 6.869, "b": 10.42, "c": 5.725}, "sites": [["Cu", "2a", 0, 0, 0], ["Cu", "8f", 0.301, 0.1664, 0.5003], ["P", "2b", 0.5, 0, 0.9529], ["S", "4c", 0.2522, 0, 0.7459], ["S", "4e", 0.5, 0.1681, 0.1542], ["Cl", "4d", 0, 0.1648, 0.2915]], "relaxed_in": "r²SCAN", "before_relaxation": {"source": "a calculated one from the Alexandria database", "space_group": "Amm2", "cell": {"a": 6.922, "b": 10.549, "c": 5.75}, "sites": [["Cu", "2a", 0, 0, 0], ["Cu", "8f", 0.3021, 0.1648, 0.4986], ["P", "2b", 0.5, 0, 0.9531], ["S", "4c", 0.2523, 0, 0.7457], ["S", "4e", 0.5, 0.169, 0.1525], ["Cl", "4d", 0, 0.1638, 0.2925]]}}, "notes_on_the_results": {"notes": ["Through its 2 S and 2 Cl, Cu1 shares corners with 12 Cu (Cu–S/Cl–Cu 92 to 121°) and 2 P. Through its 3 S and 2 Cl, Cu2 shares edges with 4 Cu, and corners with 8 Cu (Cu–S/Cl–Cu 92 to 145°) and 3 P. Through its 4 S, P shares corners with 14 Cu.", "The formation energy is relative to fcc Cu, black P (measured enthalpies usually start from red P or else from white P, which lies higher), orthorhombic S₈ and Cl₂ molecules.", "No moments survive from a start with parallel spins.", "The band gap is indirect, from a point near k = (0, 0, 0.5) to Γ. The least direct gap lies at Γ. Here k is in the reciprocal axes of the conventional cell."]}, "run_times": {"relaxation_and_ground_state": ["The learned potential PET-MAD, first guess at the structure, which DFT may not use (12 atoms): 12 s on 4 vCPUs (AMD EPYC).", "r²SCAN single point, 2 runs (12 atoms): 18 s (48 k-points, spin-polarised) and 34 s (240 k-points) on 4 vCPUs (Intel Xeon).", "r²SCAN relaxation (12 atoms, 48 k-points, 7 steps): 19 s on 4 vCPUs (Intel Xeon).", "r²SCAN single point with band energies, 2 runs (12 atoms, 48 k-points): 9 s (bands at 18 k-points) and 27 s (bands at 67 k-points) on 4 vCPUs (Intel Xeon).", "Together these used 7.9 vCPU-minutes."]}}